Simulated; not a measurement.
{"formula": "Mg6Zn5", "space_group": "C2/m", "property": "electric field gradients and quadrupole couplings", "method": {"name": "r²SCAN", "program": "dft", "known_error": "In our tests on 74 crystals, 83 quadrupole couplings of various elements lay typically 10% from the measured ones, and within 25% four times in five, though small ones can be far off."}, "notes": ["The gradients are for atoms at rest. Vzz is the tensor's principal value of largest size. A coupling is the size of eQVzz/h, for the isotope's tabulated quadrupole moment Q (Stone, IAEA, INDC(NDS)-0833, 2021). A site's number counts its element's sites in the structure's order."], "caution": "Some of these results are doubtful; see the notes after them.", "structure": {"cell": {"a": 14.077, "b": 6.53, "c": 4.591, "beta": 105.56}, "sites": [["Mg", "4g", 0, 0.2606, 0], ["Mg", "8j", 0.1581, 0.2585, 0.6291], ["Zn", "2c", 0, 0, 0.5], ["Zn", "4i", 0.1709, 0, 0.1313], ["Zn", "4i", 0.324, 0, 0.8607]], "relaxed_in": "r²SCAN", "starting_structure": "a calculated one from the Alexandria database"}, "values": {"sites": {"Mg1": {"Vzz_1e21_V_per_m2": -0.54, "asymmetry": 0.36, "isotope": "25Mg", "quadrupole_coupling_size_MHz": 2.61, "highest_NQR_line_MHz": 0.765}, "Mg2": {"Vzz_1e21_V_per_m2": 0.67, "asymmetry": 0.44, "isotope": "25Mg", "quadrupole_coupling_size_MHz": 3.23, "highest_NQR_line_MHz": 0.936}, "Zn1": {"Vzz_1e21_V_per_m2": -4.0, "asymmetry": 0.23, "Vzz_axis": "along b", "isotope": "67Zn", "quadrupole_coupling_size_MHz": 11.8, "highest_NQR_line_MHz": 3.5}, "Zn2": {"Vzz_1e21_V_per_m2": -1.91, "asymmetry": 0.06, "Vzz_axis": "towards a neighbouring Zn", "isotope": "67Zn", "quadrupole_coupling_size_MHz": 5.63, "highest_NQR_line_MHz": 1.69}, "Zn3": {"Vzz_1e21_V_per_m2": -2.09, "asymmetry": 0.98, "isotope": "67Zn", "quadrupole_coupling_size_MHz": 6.16, "highest_NQR_line_MHz": 1.63}}}, "ground_state": {"method": "r²SCAN", "program": "dft", "energy_above_hull_meV_per_atom": 65, "magnetic_order": "none"}, "notes_on_the_results": {"notes": ["At Mg1 and Mg2, a coarser mesh of k-points may change the gradient by up to a quarter, or by 0.04 × 10²¹ V/m² where it is small.", "Where the asymmetry is near 1, Vzz's sign and axis say little."]}, "run_times": {"this_property": ["r²SCAN single point with electric field gradients, 2 runs (11 atoms): 15 s (480 k-points) and 22 s (960 k-points) on 16 vCPUs."]}}